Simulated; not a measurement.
{"formula": "Ba2Ag3Au4In", "space_group": "P-4m2", "property": "Bader charges", "method": {"name": "r²SCAN, with Bader's analysis of the density", "program": "our DFT code", "known_error": "In our tests on over 100 crystals, our DFT code's and VASP's mean charges of an element differed by 0.01 e in the median, and by about 0.3 e at most, in perchlorates, where our DFT code's match a calculation with all the electrons."}, "notes": ["Sites are numbered by element in the order of the structure's list, and are given only where an element's atoms differ by 0.05 e or more.", "A Bader charge is not an oxidation state: in a salt it's usually smaller, and in an alloy it also counts how the atoms share the space.", "Our own script averages the atoms' charges, and gives any maximum of the density on a bond between two like atoms of a non-metal or metalloid to those atoms.", "Electrons between the atoms, as in an electride, count as an atom's unless the density has a maximum there.", "The values leave out spin–orbit coupling."], "structure": {"cell": {"a": 4.781, "c": 11.05}, "sites": [["Ba", "2g", 0, 0.5, 0.2654], ["Ag", "1a", 0, 0, 0], ["Ag", "2g", 0, 0.5, 0.6258], ["Au", "1c", 0.5, 0.5, 0.5], ["Au", "1d", 0, 0, 0.5], ["Au", "2g", 0, 0.5, 0.8703], ["In", "1b", 0.5, 0.5, 0]], "relaxed_in": "r²SCAN", "starting_structure": "a calculated one from the Alexandria database"}, "values": {"mean_charges_e": {"Ba": 1.38, "Ag": -0.08, "Au": -0.73, "In": 0.4}, "charges_of_unlike_sites_e": {"Au1": -0.57, "Au2": -0.57, "Au3": -0.89}, "mean_basin_volumes_Å3": {"Ba": 27.3, "Ag": 21.7, "Au": 27.5, "In": 23.1}}, "ground_state": {"method": "r²SCAN", "program": "our DFT code", "energy_above_hull_meV_per_atom": 82, "magnetic_order": "none"}, "run_times": {"this_property": ["Our DFT code, r²SCAN single point with Bader charges (10 atoms, 384 k-points): 64 s on 4 vCPUs (Intel Xeon)."]}}